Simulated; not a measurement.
{"formula": "Mg2VBr6", "space_group": "C2/m", "property": "orbital make-up of the electronic states", "method": {"name": "r²SCAN+U+rVV10 (U = 1 eV on V), with Löwdin's projections of the states", "program": "our DFT code", "known_error": "In our tests on eleven compounds of Cr to Ni, VASP's U, which acts on other orbitals than our DFT code's, gave the d states 1 to 9 points more of the valence edge, in one made the lowest empty state another band's, and moved the d states' centre up by up to 0.4 eV and the anion's p down by up to 0.6 in the five where those were compared, while another choice of orbitals often changes a share by 10 to 60% of itself."}, "notes": ["Our DFT code projects the states on free atoms' orbitals, made orthogonal by Löwdin's method, and our own script averages over energy, so counts and shares are approximate.", "A shell's centre is the mean energy of the middle 80% of its filled states, over all its element's atoms, and its marks are the means around their 10% and 90% points. Its count includes its share of the bonds, so a formally empty shell has one too.", "Energies are from the valence-band top, and states are counted down to −17 eV. A shell may have gaps between its marks, so its centre is a mean and needn't be a level. Weight in a distant band can pull a mark far out, and the centre too.", "The U lowers the filled states of the shell that it acts on and raises the empty ones, so these figures depend on its size.", "The shares of the highest filled and the lowest empty state are means over any states that are degenerate with them. Those within 0.3 eV can differ, since a flatter band nearby can outweigh that state.", "The rest of the states lies in shells that aren't named, such as most elements' outer s, or in no orbital, as between the atoms. Most metals' empty p shells aren't projected on, so their neighbours' counts and shares take in part of that weight.", "These states are calculated without spin–orbit coupling, which would split Br 4p.", "The remaining notes are on the crystal's structure and ground state.", "In our tests on five chlorides and bromides, the gap in r²SCAN with a U was up to 1.5 eV too narrow.", "r²SCAN+U+rVV10 can choose the wrong magnetic order, or give one to a crystal that really has none."], "values": {"filled_shells": {"V 3d": {"electrons_per_atom": 3.7, "centre_eV": -0.7, "lower_mark_eV": -3.5, "upper_mark_eV": 0.0}, "Br 4p": {"electrons_per_atom": 5.6, "centre_eV": -2.97, "lower_mark_eV": -4.5, "upper_mark_eV": -1.9}}, "shares_within_0.3_eV_of_the_valence_band_top_percent": {"V 3d": 86, "Br 4p": 12, "the rest": 1}, "shares_within_0.3_eV_of_the_conduction_band_bottom_percent": {"V 3d": 80, "Br 4p": 15, "the rest": 5}, "shares_of_the_highest_filled_state_percent": {"V 3d": 85, "Br 4p": 15, "the rest": 1}, "shares_of_the_lowest_empty_state_percent": {"V 3d": 81, "Br 4p": 13, "the rest": 6}}, "structure": {"cell": {"a": 16.679, "b": 3.806, "c": 7.66, "beta": 103.52}, "sites": [["Mg", "4i", 0.3336, 0, 0.6671], ["V", "2a", 0, 0, 0], ["Br", "4i", 0.1634, 0, 0.0879], ["Br", "4i", 0.1689, 0, 0.5779], ["Br", "4i", 0.498, 0, 0.7573]], "relaxed_in": "r²SCAN+U+rVV10 (U = 1 eV on V)", "starting_structure": "a calculated one from the Alexandria database"}, "ground_state": {"method": "r²SCAN+U+rVV10", "program": "our DFT code", "energy_above_hull_meV_per_atom": 0, "magnetic_order": "antiferromagnetic"}, "run_times": {"this_property": ["Our DFT code, r²SCAN+U+rVV10 single point with density of states (18 atoms, 48 k-points, 448-point k-mesh for the density of states, spin-polarised): 2.5 min on 16 vCPUs (Intel Xeon)."]}}